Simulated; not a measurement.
{"formula": "Cs2MoI5Br", "space_group": "I4mm", "property": "orbital make-up of the electronic states", "method": {"name": "r²SCAN+U+rVV10 (U = 2.7 eV on Mo), with Löwdin's projections of the states", "program": "our DFT code", "known_error": "In our tests on eleven compounds of Cr to Ni, VASP's U, which acts on other orbitals than our DFT code's, gave the d states 1 to 9 points more of the valence edge, in one made the lowest empty state another band's, and moved the d states' centre up by up to 0.4 eV and the anion's p down by up to 0.6 in the five where those were compared, while another choice of orbitals often changes a share by 10 to 60% of itself."}, "notes": ["Our DFT code projects the states on free atoms' orbitals, made orthogonal by Löwdin's method, and our own script averages over energy, so counts and shares are approximate.", "A shell's centre is the mean energy of the middle 80% of its filled states, over all its element's atoms, and its marks are the means around their 10% and 90% points. Its count includes its share of the bonds, so a formally empty shell has one too.", "Energies are from the Fermi level, and states are counted down to −17 eV. A shell may have gaps between its marks, so its centre is a mean and needn't be a level. Weight in a distant band can pull a mark far out, and the centre too.", "The U lowers the filled states of the shell that it acts on and raises the empty ones, so these figures depend on its size.", "Densities of states are of both spins, and are converged to about 5%, except beside narrow peaks and in dips. Those at the Fermi level are averaged over about 0.1 eV, so beside a steep edge they take in its tail.", "The empty d shell of Cs isn't projected on, though those of Ca, Sr and Ba are. So the other atoms' figures take in part of that weight, and can read up to about a fifth higher than they would beside one of those three.", "The rest of the states lies in shells that aren't named, such as most elements' outer s, or in no orbital, as between the atoms. Most metals' empty p shells aren't projected on, so their neighbours' counts and shares take in part of that weight.", "These states are calculated without spin–orbit coupling, which would split Br 4p, Cs 5p and I 5p.", "The remaining notes are on the crystal's structure and ground state.", "r²SCAN+U+rVV10 can choose the wrong magnetic order, or give one to a crystal that really has none."], "caution": "The crystal's structure or ground state is in some doubt; see the notes after the results.", "values": {"filled_shells": {"Cs 5p": {"electrons_per_atom": 6.0, "centre_eV": -7.43, "lower_mark_eV": -7.5, "upper_mark_eV": -7.4}, "Mo 4d": {"electrons_per_atom": 4.8, "centre_eV": -2.7, "lower_mark_eV": -4.7, "upper_mark_eV": -0.7}, "I 5p": {"electrons_per_atom": 5.4, "centre_eV": -1.62, "lower_mark_eV": -3.3, "upper_mark_eV": -0.4}, "Br 4p": {"electrons_per_atom": 5.5, "centre_eV": -1.78, "lower_mark_eV": -3.2, "upper_mark_eV": -0.7}}, "states_at_the_fermi_level_per_eV_per_atom": 0.37, "mean_states_per_eV_per_atom_in_ranges_from_the_fermi_level": {"−1.5 to 0 eV": 1.33, "−0.3 to 0 eV": 0.48, "0 to 0.3 eV": 0.33, "0 to 1.5 eV": 0.068}, "shares_at_the_fermi_level_percent": {"I 5p": 89, "Mo 4d": 10, "the rest": 1}, "states_at_the_fermi_level_per_eV_per_atom_of_its_element": {"Mo 4d": 0.32, "I 5p": 0.59, "Br 4p": 0.01}}, "structure": {"cell": {"a": 7.721, "c": 12.119}, "sites": [["Cs", "4b", 0, 0.5, 0], ["Mo", "2a", 0, 0, 0.2467], ["I", "2a", 0, 0, 0.48], ["I", "8c", 0.2572, 0.2572, 0.249], ["Br", "2a", 0, 0, 0.0296]], "relaxed_in": "r²SCAN+U+rVV10 (U = 2.7 eV on Mo)", "starting_structure": "a calculated one from the Alexandria database"}, "ground_state": {"method": "r²SCAN+U+rVV10", "program": "our DFT code", "energy_above_hull_meV_per_atom": 51, "magnetic_order": "antiferromagnetic", "kind_of_order_is_decided_in_this_method": false}, "notes_on_the_results": {"notes": ["Within 1.5 eV of the Fermi level the density of states, per eV and atom and averaged over about 0.1 eV, is highest (2.00) at −0.55 eV. It stays above half of that from −1.53 to −0.28 eV, which reaches beyond those 1.5 eV. Within 1.5 eV of the Fermi level it is lowest (0.000) at +1.20 eV.", "The remaining notes are on the crystal's structure and ground state.", "The magnetic order is undecided, since the lowest states are too close to rank with confidence.", "The electrons with a U may settle in several states, and this is the lowest that a search found in this cell.", "The crystal comes out as a metal with its U, which suits insulators: a U favours moments, and an order of charges or orbitals that would open a gap can be missed.", "Spin–orbit coupling takes the ground state's density of states at the Fermi level from 0.37 to 0.60 per eV per atom. So large a change may come from a sharp peak, and is then unreliable."]}, "run_times": {"this_property": ["Our DFT code, r²SCAN+U+rVV10 single point with density of states (18 atoms, 75 k-points, 486-point k-mesh for the density of states, spin-polarised): 3.7 min on 16 vCPUs (Intel Xeon)."]}}